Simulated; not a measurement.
{"formula": "BaSrO2", "space_group": "R-3m", "property": "thermal expansion", "method": {"name": "the quasi-harmonic approximation to first order (Grüneisen's relation), by finite displacements in r²SCAN", "program": "The DFT code for the forces and stresses, with our own scripts for the phonons and their sums", "known_error": "In our test of r²SCAN on 31 insulators without moments, mostly simple and all bonded in three dimensions, the mean coefficient near 300 K was typically 9% from the measured one, and nine in ten were within 20%, while the seven whose axes were compared, all uniaxial, were typically 1 × 10⁻⁶/K off along an axis and 4 at worst, which a crystal that expands more may exceed."}, "notes": ["The phonons are frozen waves at 3 special wavevectors, in supercells of up to 16 atoms, with the crystal pulled and pushed by up to 0.8%.", "The modes and the stiffness are kept as at 0 K, so above 300 K a real crystal's coefficient usually rises further than these do.", "The full quasi-harmonic approximation, which lets the crystal soften as it swells, tends to overshoot in insulators. Here the full approximation takes each frequency as a straight line in the strain. In our test on seven cubic crystals, a fifth to a third of its rise over the first-order value came from that simplification.", "The listed modes are at the volume of 0 K, and their Grüneisen parameters are for pressure from all sides. A single mode's is less sure than a group's, above all at a low frequency.", "Left out are defects, melting and other changes of phase, and any anharmonicity beyond the modes' shift with strain.", "A mean coefficient is over the directions, and at one temperature unless a range is named. The bulk moduli are Reuss's bound. Those at 0 and 300 K are the static lattice's at those temperatures' volumes, so they have only the softening that comes from swelling. The modes are grouped by frequency, and their Grüneisen parameters are weighted by heat capacity. Those, the thermal pressures and any compliances are at the volume of 0 K with zero-point motion, and the mean coefficient is the thermal pressure over three times the modulus there.", "Wavevectors q are in the reciprocal axes of the conventional cell.", "The remaining notes are on the crystal's structure and ground state.", "The gap in r²SCAN is typically 20 to 30% too narrow, by our tests."], "caution": "Some of these results are doubtful; see the notes after them.", "values": {"mean_linear_expansion_at_300_K_1e-6_per_K": 13.8, "expansion_by_axis_at_300_K_1e-6_per_K": {"a": 14.2, "b": 14.2, "c": 13.1}, "thermal_pressure_by_axis_at_300_K_MPa_per_K": {"a": 3.4, "b": 3.4, "c": 3.4}, "compliances_at_0_K_per_TPa": {"S11 + S12": 6.67, "S13": -2.45, "S33": 8.75}, "mean_linear_expansion_by_temperature_1e-6_per_K": {"100 K": 8.9, "200 K": 12.7, "300 K": 13.8, "400 K": 14.3, "500 K": 14.5, "700 K": 14.7, "1000 K": 14.8, "1300 K": null}, "mean_linear_expansion_from_300_to_1000_K_1e-6_per_K": 14.5, "fully_quasi_harmonic_expansion_at_300_K_1e-6_per_K": 14.9, "mean_gruneisen_parameter_at_300_K": 1.7, "mean_frequency_by_half_of_the_modes_cm-1": {"lower": 111, "upper": 265}, "gruneisen_parameter_by_half_of_the_modes": {"lower": 1.6, "upper": 1.8}, "part_of_mean_expansion_by_half_of_the_modes_1e-6_per_K": {"lower": 7.0, "upper": 6.9}, "thermal_pressure_at_300_K_MPa_per_K": 3.4, "zero_point_swelling_percent_of_volume": 0.58, "volume_at_300_K_Å3_per_atom": 19.43, "density_at_300_K_g_per_cm3": 5.49, "static_bulk_modulus_GPa": 83, "bulk_modulus_at_0_K_GPa": 81, "bulk_modulus_at_300_K_GPa": 79, "heat_capacity_at_constant_pressure_at_300_K_J_per_K_mol_atoms": 23.5, "specific_heat_at_300_K_J_per_g_K": 0.366, "calculated_wavevectors": [{"at": "q = (1/4, 0, 1/4)", "percent_of_zone": 25.0, "modes_as_cm-1_and_gruneisen_parameter": [[58, 0.7], [62, 1.8], [93, 2.1], [107, 1.1], [127, 2.3], [167, 1.4], [184, 3.01], [193, 2.82], [231, 2.04], [238, 1.38], [351, 1.18], [407, 1.03]]}, {"at": "q = (0, 1/4, 5/4)", "percent_of_zone": 25.0, "modes_as_cm-1_and_gruneisen_parameter": [[62, 2.2], [79, 1.4], [91, 0.9], [92, 1.4], [141, 1.9], [155, 1.4], [194, 2.62], [201, 2.61], [208, 2.3], [222, 2.28], [354, 0.94], [406, 1.09]]}, {"at": "q = (1/4, 1/4, 3/4)", "percent_of_zone": 50.0, "modes_as_cm-1_and_gruneisen_parameter": [[76, 2.2], [94, 1.1], [111, 1.1], [129, 2.1], [152, 1.6], [158, 2.3], [210, 2.12], [216, 1.95], [234, 1.63], [251, 1.34], [305, 1.24], [367, 1.06]]}]}, "structure": {"cell": {"a": 3.775, "c": 18.621}, "sites": [["Ba", "3a", 0, 0, 0], ["Sr", "3b", 0, 0, 0.5], ["O", "6c", 0, 0, 0.2448]], "relaxed_in": "r²SCAN", "starting_structure": "a calculated one from the Materials Project"}, "ground_state": {"method": "r²SCAN", "program": "dft", "energy_above_hull_meV_per_atom": 23, "magnetic_order": "none"}, "notes_on_the_results": {"notes": ["As a check, a set that samples the zone more coarsely (2 special wavevectors, in supercells of up to 16 atoms) gives a mean coefficient of 14.2 × 10⁻⁶/K and a mean Grüneisen parameter of 1.75, both at 300 K. Along an axis the two sets' coefficients differ by up to 0.6 × 10⁻⁶/K. Both sets were chosen by the learned potentials PET-OMAD and PET-MAD, which give 17.8 and 14.3 × 10⁻⁶/K for the mean coefficient at 300 K, on structures that the potentials relaxed and DFT didn't.", "By 1300 K its length along an axis has changed by over 1.7%, beyond which this first-order theory isn't trusted. At face value, and if the crystal stays solid, its mean coefficient is 14.8 × 10⁻⁶/K at 1300 K, which isn't counted as a result.", "In the coarser set of wavevectors, the Grüneisen parameters of the groups of modes differ by up to 0.19, and their mean frequencies by up to 1%.", "No mode at these wavevectors has a negative Grüneisen parameter.", "In DFT the crystal has no imaginary mode at the wavevectors that were calculated for these numbers, near the volume that zero-point motion gives it. It is stable throughout the zone in the learned potentials PET-OMAD, PET-MAD and PET-OMat, on structures that the potentials relaxed and DFT didn't.", "A separate calculation of its harmonic spectrum, by frozen waves, found no imaginary mode at its own wavevectors.", "The remaining notes are on the crystal's structure and ground state.", "Learned potentials relaxed some other structures of this formula and put them higher, and DFT didn't calculate them, so one may still be lower."]}, "run_times": {"this_property": ["The learned potential PET-OMAD, relaxation, and quasi-harmonic phonons in supercells (4-atom unit cell): 44 s on 4 vCPUs (AMD EPYC).", "The learned potential PET-MAD, relaxation, and quasi-harmonic phonons in supercells (4-atom unit cell): 64 s on 4 vCPUs (AMD EPYC).", "The learned potential PET-OMat, relaxation, and quasi-harmonic phonons in supercells (4-atom unit cell): 46 s on 4 vCPUs (AMD EPYC).", "r²SCAN single point (4 atoms, 256 k-points): 7 s on 4 vCPUs (AMD EPYC).", "r²SCAN single point, 99 runs: from 6 s (4 atoms, 256 k-points) to 63 s (16 atoms, 48 k-points) on 4 vCPUs (Intel Xeon), summing to 68 min.", "Together these used 4.7 vCPU-hours."]}}